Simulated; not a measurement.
{"guest": "Ta", "face": "Ru(10-11)", "about": "Ta in place of Ru, from the face inwards. That bears on whether it gathers at the face of a growing film of Ru, or is buried in it. The face was cut from the crystal with a = 2.71, c = 4.28 Å.", "method": "Plane-wave PAW DFT in VASP 6.6.1, with its usual datasets at 450 eV. rev-vdW-DF2 made the structures, from the proposals of the learned potential PET-MAD. RPBE, BEEF-vdW and r²SCAN+rVV10 are single points on those, with all lengths scaled to each one's own lattice. The face is an ideal one, in a small cell with no other defect, and energies are electronic unless they say otherwise. The slab is Ru60, 10.5 Å thick with its lowest 20 atoms held, in a cell of 0.66 nm² by 24.1 Å. Its k-mesh is 3×3 for structures and 4×4 shifted for energies, which are extrapolated from a Gaussian smearing of 0.2 eV, and have a dipole correction. The slab's runs have no spin, and each state was tested for a magnet from one start in rev-vdW-DF2. Against rev-vdW-DF2's, lengths are +0.9% in RPBE, +0.8% in BEEF-vdW, -0.3% in r²SCAN+rVV10. The guest is counted from solid Ta, and the atom that it replaces from solid Ru.", "search": "One Ru atom was replaced in each of 4 of its planes. At each site, PET-MAD relaxed 32 starts up to 1.5 Å off the site, and DFT the lowest one or two that stayed within 2.4 Å of it and left the other atoms on theirs. Any structure in which whole planes of the film had slid was set aside, even if lower, since these values are for the unfaulted film. The guest may be lower between the atoms, on top of the face, or where a neighbour has filled the site, none of which is sought here, and nor is any barrier.", "known_errors": ["Our check against measurements, mostly quoted ones, had only lone atoms in pure metals, with no halogen and only two on a lattice site. It added the interstitials' zero-point energies. For the deepest H's energy against the enthalpy of solution in the bulk, in 14 cases (H), rev-vdW-DF2 was off by a mean 0.11 eV (24% of their mean size), and by 21% in the changes between them, which met our mark. The first figure is 42% in RPBE, 52% in BEEF-vdW and 23% in r²SCAN+rVV10. For the face's state against the deepest, beside the enthalpy of segregation, in 15 cases (C, S, Si and H), rev-vdW-DF2 was off by a mean 0.29 eV (23% of their mean size), and by 56% in the changes between them, which missed our mark. The first figure is 25% in RPBE, 25% in BEEF-vdW and 30% in r²SCAN+rVV10. Those on a lattice site were off by 0.70 eV (50%) and 0.75 eV (79%), against measurements that we had marked beforehand as weak.", "In random samples, the differences between a case's states and tops moved by a mean 0.01 eV (1% of their mean size) and at most 0.10 eV, in 174 cases, with two more k-points each way in rev-vdW-DF2. Lone atoms' formation energies then moved by a mean 0.01 eV (1% of their mean size) and at most 0.14 eV, in 171 cases. The Bader charges' grid wasn't tested.", "Our DFT code, a second code with its own datasets, differed on the energies between states and tops by a mean 0.02 eV (1% of their mean size) and at most 0.14 eV, in 122 cases, and in r²SCAN+rVV10 by a mean 0.02 eV (1% of their mean size) and at most 0.15 eV, in 122 cases. It didn't repeat the formation energies.", "On lattice sites, a larger slab moved those differences in rev-vdW-DF2 by a mean 0.11 eV (13% of their mean size) and at most 0.53 eV, in 18 cases, and the formation energies by a mean 0.09 eV (5% of their mean size) and at most 0.59 eV, in 20 cases.", "Between the atoms, a larger slab moved those differences in rev-vdW-DF2 by a mean 0.08 eV (4% of their mean size) and at most 0.37 eV, in 9 cases, and the formation energies by a mean 0.05 eV (4% of their mean size) and at most 0.20 eV, in 9 cases.", "With three times the starts, on the same potential, 1 of 119 states and 1 of 15 tops were new or over 0.05 eV lower."], "sites": [{"site_under_the_outermost_atoms_Å": 0.0, "the_guest_lies": "in the site", "formation_energy_eV": {"rev-vdW-DF2": -0.93, "RPBE": -0.81, "BEEF-vdW": -0.79, "r²SCAN+rVV10": -0.99, "range": "0.20 eV, 23% of their mean size", "signs": "agree"}, "energy_over_that_at_4.4_Å_eV": {"rev-vdW-DF2": -0.18, "RPBE": -0.06, "BEEF-vdW": 0.01, "r²SCAN+rVV10": -0.2, "range": "0.21 eV, 187% of their mean size", "signs": "too near zero to tell"}, "in_rev-vdW-DF2": {"move_off_the_site_Å": 0.16, "height_over_the_clean_face's_outermost_atoms_Å": 0.14, "nearest_neighbours_Å": {"Ru": [2.62, 2.67, 2.72, 2.72, 2.73, 2.73, 2.73, 2.74]}, "bader_charge_e": 1.04, "largest_move_of_a_film_atom_Å": 0.03, "it_and_its_neighbours_Å": "Ta 0.00 0.00 0.14; Ru 1.51 2.10 -0.30; Ru -0.69 -0.96 -2.26; Ru 2.15 -1.67 0.01; Ru -2.26 1.51 0.01; Ru 1.72 0.04 -1.98; Ru -0.51 1.65 -1.98; Ru -0.25 -2.69 -0.29; Ru -2.47 -1.09 -0.30"}}, {"site_under_the_outermost_atoms_Å": 0.3, "the_guest_lies": "in the site", "formation_energy_eV": {"rev-vdW-DF2": -0.78, "RPBE": -0.7, "BEEF-vdW": -0.69, "r²SCAN+rVV10": -0.83, "range": "0.14 eV, 19% of their mean size", "signs": "agree"}, "energy_over_that_at_4.4_Å_eV": {"rev-vdW-DF2": -0.03, "RPBE": 0.05, "BEEF-vdW": 0.11, "r²SCAN+rVV10": -0.04, "range": "0.15 eV, of values near zero", "signs": "differ"}, "in_rev-vdW-DF2": {"move_off_the_site_Å": 0.17, "height_over_the_clean_face's_outermost_atoms_Å": -0.16, "nearest_neighbours_Å": {"Ru": [2.61, 2.67, 2.67, 2.69, 2.69, 2.75, 2.75, 2.79, 2.79]}, "bader_charge_e": 1.09, "largest_move_of_a_film_atom_Å": 0.05, "it_and_its_neighbours_Å": "Ta 0.00 0.00 -0.16; Ru -1.52 -2.12 0.02; Ru -1.94 -0.36 -1.96; Ru 0.27 -1.95 -1.96; Ru 0.28 2.67 0.02; Ru 2.44 1.11 0.02; Ru 2.30 -1.51 -0.28; Ru -2.16 1.70 -0.28; Ru 1.80 0.20 -2.28; Ru -0.38 1.77 -2.28"}}, {"site_under_the_outermost_atoms_Å": 2.3, "the_guest_lies": "in the site", "formation_energy_eV": {"rev-vdW-DF2": -1.02, "RPBE": -1.02, "BEEF-vdW": -1.07, "r²SCAN+rVV10": -1.09, "range": "0.07 eV, 7% of their mean size", "signs": "agree"}, "energy_over_that_at_4.4_Å_eV": {"rev-vdW-DF2": -0.27, "RPBE": -0.27, "BEEF-vdW": -0.27, "r²SCAN+rVV10": -0.3, "range": "0.03 eV, 11% of their mean size", "signs": "agree"}, "in_rev-vdW-DF2": {"move_off_the_site_Å": 0.05, "height_over_the_clean_face's_outermost_atoms_Å": -2.23, "nearest_neighbours_Å": {"Ru": [2.56, 2.66, 2.66, 2.68, 2.68, 2.68, 2.72, 2.72, 2.73, 2.73, 2.79, 2.79]}, "bader_charge_e": 1.28, "largest_move_of_a_film_atom_Å": 0.08, "it_and_its_neighbours_Å": "Ta 0.00 0.00 -2.23; Ru 0.67 0.92 0.07; Ru 0.21 2.64 -1.95; Ru 2.44 1.04 -1.95; Ru 0.49 -1.70 -0.23; Ru -1.77 -0.08 -0.23; Ru -1.55 -2.16 -1.94; Ru -1.99 -0.42 -4.03; Ru 0.23 -2.02 -4.03; Ru 2.22 -1.59 -2.25; Ru -2.21 1.60 -2.25; Ru 1.77 0.13 -4.38; Ru -0.44 1.72 -4.38"}}, {"site_under_the_outermost_atoms_Å": 4.4, "the_guest_lies": "in the site", "formation_energy_eV": {"rev-vdW-DF2": -0.75, "RPBE": -0.75, "BEEF-vdW": -0.79, "r²SCAN+rVV10": -0.79, "range": "0.04 eV, 5% of their mean size", "signs": "agree"}, "in_rev-vdW-DF2": {"move_off_the_site_Å": 0.03, "height_over_the_clean_face's_outermost_atoms_Å": -4.35, "nearest_neighbours_Å": {"Ru": [2.67, 2.67, 2.68, 2.69, 2.69, 2.69, 2.74, 2.74, 2.74, 2.74, 2.77, 2.77]}, "bader_charge_e": 1.24, "largest_move_of_a_film_atom_Å": 0.06, "it_and_its_neighbours_Å": "Ta 0.00 0.00 -4.35; Ru 2.44 1.03 -4.00; Ru 0.21 2.64 -4.00; Ru -1.55 -2.15 -4.00; Ru 0.22 -2.04 -6.08; Ru -2.00 -0.44 -6.08; Ru 0.65 0.90 -1.90; Ru 1.76 0.12 -6.44; Ru -0.44 1.71 -6.44; Ru -2.23 1.59 -4.34; Ru 2.21 -1.61 -4.34; Ru -1.78 -0.14 -2.23; Ru 0.43 -1.74 -2.23"}}], "run_times": ["rev-vdW-DF2 single points on a crystal at several volumes in VASP, 2 runs (1 to 2 atoms): 370 to 398 s each on 16 vCPUs (AMD EPYC).", "RPBE single points on a crystal at several volumes in VASP, 2 runs (1 to 2 atoms): 25 to 45 s each on 16 vCPUs (AMD EPYC).", "BEEF-vdW single points on a crystal at several volumes in VASP, 2 runs (1 to 2 atoms): 384 to 386 s each on 16 vCPUs (AMD EPYC).", "r²SCAN+rVV10 single points on a crystal at several volumes in VASP, 2 runs (1 to 2 atoms): 97 to 132 s each on 16 vCPUs (AMD EPYC).", "a search with the learned potential PET-MAD, 5 runs (60 atoms): 32 to 77 s each on 16 vCPUs (AMD EPYC, Intel Xeon).", "rev-vdW-DF2 relaxation of a slab in VASP, with the learned potential PET-MAD choosing the steps, 6 runs (60 atoms): 1,050 to 1,719 s each on 16 vCPUs (AMD EPYC, Intel Xeon).", "rev-vdW-DF2 single point on a slab in VASP, with Bader's charges by critic2, 5 runs (60 atoms): 802 to 1,368 s each on 16 vCPUs (AMD EPYC).", "RPBE, BEEF-vdW and r²SCAN+rVV10 single points on a slab in VASP, 5 runs (60 atoms): 3,775 to 5,827 s each on 16 vCPUs (AMD EPYC, Intel Xeon).", "rev-vdW-DF2 test for spin in VASP, 5 runs (60 atoms): 2,128 to 10,844 s each on 16 vCPUs (AMD EPYC, Intel Xeon)."]}